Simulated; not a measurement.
{"formula": "AlP", "space_group": "F-43m", "property": "sound speeds, the Debye temperature, and rough estimates of the thermal conductivity", "method": {"name": "Christoffel's equation for sound, starting from the crystal as relaxed in MS2", "program": "VASP 6.6.1", "run_in": "MS2", "by_quantity": ["Debye temperature, longitudinal speed of sound, transverse speed of sound: MS2, from the elastic constants"], "in_general": "The elastic constants, from strained cells in the ground state's own method, give the speeds and the Debye temperature. Cahill's model gives the conductivity of a glass, and Slack's formula a rough one for the crystal, with no scattering calculated and the anharmonicity guessed from Poisson's ratio. In our test on 51 measured crystals, with r²SCAN's elastic constants, Slack's was typically off by a factor of 2.6, either way. The ground state's own program gives the stresses. Our own scripts fit the elastic constants to them, and apply the published formulas."}, "values": {"longitudinal_sound_speed_of_a_polycrystal_in_km/s": 8.31, "shear_sound_speed_of_a_polycrystal_in_km/s": 4.74, "Debye_mean_of_the_sound_speeds_in_km/s": 5.22, "highest_sound_speed_in_any_direction_in_km/s": 8.82, "lowest_sound_speed_in_any_direction_in_km/s": 3.91, "acoustic_impedance_of_a_polycrystal_in_MRayl": 19.6, "Debye_temperature_from_the_elastic_constants_in_K": 569, "least_lattice_thermal_conductivity_at_300_K_by_Cahill's_model_in_W/(m_K)": 1.07, "lattice_thermal_conductivity_at_300_K_by_Slack's_formula_in_W/(m_K)": 40.6}, "structure": {"cell": {"a": 5.47}, "sites": [["Al", "4a", 0, 0, 0], ["P", "4c", 0.25, 0.25, 0.25]], "relaxed_in": "MS2", "starting_structure": "a measured one from the Crystallography Open Database"}, "notes_on_the_results": {"notes": ["Sound, from the elastic constants by VASP's MS2: in a polycrystal 8.31 km/s lengthwise and 4.74 in shear, from a bulk modulus of 92.2 GPa, a shear modulus of 52.7 GPa and a density of 2.35 g/cm³. Its acoustic impedance is 19.6 MRayl.", "The three waves' speeds in km/s are 7.72, 5.38 and 5.38 along a. Over all directions they range from 3.91 to 8.82.", "Debye temperature: 569 K, from a mean speed of 5.22 km/s, which is over the single crystal's directions and weights the slowest waves most.", "Cahill's model gives 1.07 W/(m K) at 300 K for the conductivity that its lattice would have as a glass, which is roughly the least that it could have.", "Slack's formula gives 41 W/(m K) at 300 K, for 2 atoms in the primitive cell and a Grüneisen parameter of 1.55, which is only guessed from Poisson's ratio, 0.26. No scattering of phonons was calculated."]}, "run_times": {"this_calculation": ["The learned potential PET-OMat, finite-difference Hessian to precondition DFT's relaxation, 2 runs (2 atoms): 11 s each on 4 vCPUs (AMD EPYC).", "VASP, MS2 relaxation in a fixed cell for the elastic constants, 2 runs (2 atoms, 432 k-points, 3 steps): 60 s each on 4 vCPUs (AMD EPYC).", "Together these used 9.5 vCPU-minutes."]}}